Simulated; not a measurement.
{"formula": "ScHf2Ru4Al", "space_group": "R-3m", "property": "relaxed structure and formation energy", "method": {"name": "r²SCAN", "program": "dft", "known_error": "On alloys and other crystals with few anions or none in our tests, it missed measured formation enthalpies by 0.05 eV per atom and volumes by 1.5% on average. Its competing phases and elements may have used any of our builds. Put on one zero, their energies agreed within 0.13 meV per atom in nine of ten, but about one magnetic run in fifty ended in another state."}, "notes": ["A learned potential took the relaxation's first steps, and DFT finished it. No distortion of lower symmetry was looked for, except any that an order of spins or orbitals brings, so the crystal may be unstable against one.", "The values with spin–orbit coupling rest on a further run, with no atom moved. All the others leave it out.", "The hull is built from a list of measured and predicted phases of these elements, in the same method. Most of those were relaxed by a learned potential and then loosely by DFT, which in a few left the potential's cell as it was.", "In our tests the cohesive energies of 22 transition metals missed by 0.4 eV per atom on average, and a compound carries its elements' errors in proportion.", "The states at the Fermi level are averaged over about 0.1 eV.", "A label such as Ru1 counts that element's sites, in the structure's order.", "The formation energy is relative to hcp Sc (ferromagnetic in r²SCAN, unlike the real metal; the moments lower that metal by about 40 meV per Sc atom), hcp Hf, hcp Ru and fcc Al.", "Our list of phases has no other structure of this formula, so none was compared."], "structure": {"cell": {"a": 4.481, "c": 21.808}, "sites": [["Sc", "3a", 0, 0, 0], ["Hf", "6c", 0, 0, 0.2464], ["Ru", "6c", 0, 0, 0.1257], ["Ru", "6c", 0, 0, 0.3774], ["Al", "3b", 0, 0, 0.5]], "relaxed_in": "r²SCAN", "before_relaxation": {"source": "a calculated one from the Alexandria database", "space_group": "R-3m", "cell": {"a": 4.498, "c": 21.955}, "sites": [["Sc", "3a", 0, 0, 0], ["Hf", "6c", 0, 0, 0.2467], ["Ru", "6c", 0, 0, 0.126], ["Ru", "6c", 0, 0, 0.3772], ["Al", "3b", 0, 0, 0.5]]}}, "values": {"formation_energy_eV_per_atom": -0.773, "energy_above_hull_meV_per_atom": 18, "cohesive_energy_eV_per_atom": 6.46, "band_gap_eV": 0.0, "states_at_fermi_level_per_eV_per_atom": 0.47, "unenhanced_sommerfeld_coefficient_mJ_per_K2_per_mol_of_atoms": 1.1, "density_g_per_cm3": 10.95, "volume_Å3_per_atom": 15.8, "magnetic_order": "none", "formation_energy_with_spin_orbit_eV_per_atom": -0.776, "band_gap_with_spin_orbit_eV": 0.0, "states_at_fermi_level_with_spin_orbit_per_eV_per_atom": 0.47, "dimensions_of_bonding": 3, "is_polar": false, "nearest_neighbours_Å": {"Hf–Ru": 2.63, "Ru–Al": 2.67, "Sc–Ru": 2.74}, "neighbours": {"Sc": "8 Ru (2 at 2.74 and 6 at 2.76 Å) and 6 Hf at 3.21 Å", "Hf": "8 Ru at 2.63 to 2.86 Å, 3 Al at 3.12 Å and 3 Sc at 3.21 Å", "Ru1": "4 Hf (1 at 2.63 and 3 at 2.72 Å), 3 Al at 2.74 Å, 1 Sc at 2.74 Å and 6 Ru at 3.14 Å", "Ru2": "1 Al at 2.67 Å, 4 Hf (3 at 2.75 and 1 at 2.86 Å), 3 Sc at 2.76 Å and 6 Ru (3 at 3.14 and 3 at 3.22 Å)", "Al": "8 Ru (2 at 2.67 and 6 at 2.74 Å) and 6 Hf at 3.12 Å"}, "lowest_mixture_of_other_formulas": [{"formula": "ScHf2Ru3", "space_group": "P-3m1", "share_of_atoms": 0.75, "formation_energy_eV_per_atom": -0.817, "structure_is_by_analogy": true}, {"formula": "RuAl", "space_group": "Pm-3m", "share_of_atoms": 0.25, "formation_energy_eV_per_atom": -0.712, "structure_is_from": "the Materials Project"}], "energy_above_that_mixture_meV_per_atom": 18}, "notes_on_the_results": {"notes": ["No lower state came from starting with parallel spins."]}, "run_times": {"relaxation_and_ground_state": ["The learned potential PET-MAD, first guess at the structure, which DFT may not use (8 atoms): 15 s on 4 vCPUs (AMD EPYC).", "r²SCAN single point, 5 runs (8 atoms): from 7 s (256 k-points, light settings) to 21 s (864 k-points) on 4 vCPUs (AMD EPYC), summing to 66 s.", "r²SCAN relaxation (8 atoms, 338 k-points, 6 steps): 21 s on 4 vCPUs (AMD EPYC).", "r²SCAN single point with band energies (8 atoms, 392 k-points, bands at 180 k-points): 11 s on 16 vCPUs (AMD EPYC).", "r²SCAN single point with density of states (8 atoms, 196 k-points, 1,568-point k-mesh for the density of states): 20 s on 4 vCPUs (AMD EPYC).", "r²SCAN+SOC single point with density of states (8 atoms, 196 k-points, 1,568-point k-mesh for the density of states): 25 s on 16 vCPUs (AMD EPYC).", "Together these used 18 vCPU-minutes."]}}